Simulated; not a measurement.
{"formula": "MgMn5FeO12", "space_group": "P1", "property": "one free layer's structure and bands, and the energy to peel it off the crystal", "method": {"name": "r²SCAN+U+rVV10 (U = 1.7 eV on Mn and 2.5 eV on Fe), with HSE06 for the gap that is marked so", "program": "dft", "known_error": "Layers with moments or a Hubbard U are all but untested against measurement, and in our tests of r²SCAN+rVV10 on others its exfoliation energies lay within the wide scatter of measurements for three crystals and 35% under the one measurement for a fourth, the gaps of 11 monolayers were on average a fifth narrower than tunnelling spectra give on a substrate (which itself narrows them), and the ionisation energies of three dichalcogenides were within 0.15 eV of the usual values on a substrate, so that with the narrow gaps their affinities came out 0.4 to 0.6 eV too large, while wide-gap BN's ionisation energy was 1.5 eV too small. Those tests were all without HSE06."}, "notes": ["The layer is polar, so its ionisation energies and affinities are for its lower face and then its upper one, by the heights in its structure.", "The layer's gap and levels depend on the Hubbard U, and on the program: in our tests on three such layers, two programs' gaps differed by 0.03 to 0.5 eV.", "The layer's values leave out spin–orbit coupling.", "The free layer keeps the order of spins that it has within the crystal, and no other was tried.", "The shortest contact between the crystal's layers is O–O.", "The layer was relaxed with about 14 Å of vacuum between its images, keeping its symmetry, and wasn't tested for distortions or unstable vibrations. Its cell is converged to about 0.3% by its stress, with any steps made between relaxations in fixed cells.", "The space group and the ground state are the bulk crystal's, as are the sizes of the errors in the later notes, though their warnings about the method hold for the layer too.", "The remaining notes are on the crystal's structure and ground state.", "In our tests on oxides, the gap in r²SCAN with a U missed measured ones by 0.5 eV on average, and was about as often too wide as too narrow.", "r²SCAN+U+rVV10 can choose the wrong magnetic order, or give one to a crystal that really has none."], "caution": "Some of these results are doubtful; see the notes after them.", "structure": {"free_layer": {"layer_group_in_its_standard_setting": "p1", "cell": {"a": 4.988, "b": 4.99, "gamma": 118.94}, "columns": ["element", "x", "y", "height_Å", "moment_within_its_sphere_μB"], "atoms": [["Mg", 0.0032, 0.0027, 0.004, 0.0], ["Mn", 0.3129, 0.3128, -2.528, -3.32], ["Mn", 0.6461, 0.9766, -2.429, -2.65], ["Mn", 0.9766, 0.6461, -2.429, -2.65], ["Mn", 0.6704, 0.3364, 2.431, -2.66], ["Mn", 0.0037, 0.0028, 2.628, -2.59], ["Fe", 0.3367, 0.6691, 2.479, 3.94], ["O", 0.9356, 0.9354, -3.438, -0.02], ["O", 0.3158, 0.658, -3.352, 0.03], ["O", 0.6579, 0.3157, -3.352, 0.03], ["O", 0.98, 0.3, -1.442, 0.03], ["O", 0.2999, 0.9793, -1.441, 0.03], ["O", 0.6885, 0.6888, -1.323, -0.04], ["O", 0.3178, 0.3042, 1.447, 0.12], ["O", 0.7, 0.0167, 1.454, 0.12], ["O", 0.9907, 0.6851, 1.454, 0.12], ["O", 0.6787, 0.6606, 3.436, 0.12], ["O", 0.3502, 0.0229, 3.437, 0.13], ["O", 0.986, 0.3298, 3.438, 0.12]], "relaxed_in": "r²SCAN+U+rVV10 (U = 1.7 eV on Mn and 2.5 eV on Fe)"}, "bulk_crystal": {"cell": {"a": 4.99, "b": 4.988, "c": 9.454, "alpha": 84.33, "beta": 80.45, "gamma": 61.06}, "sites": [["Mg", "1a", -0.0117, -0.0001, 0.0056], ["Mn", "1a", 0.0915, 0.6535, 0.7458], ["Mn", "1a", 0.422, 0.9842, 0.7458], ["Mn", "1a", 0.5783, 0.6551, 0.2669], ["Mn", "1a", 0.7592, 0.3207, 0.7333], ["Mn", "1a", 0.906, -0.0128, 0.2875], ["Fe", "1a", 0.2446, 0.321, 0.2707], ["O", "1a", 0.057, 0.3028, 0.8514], ["O", "1a", 0.1641, 0.9481, 0.6379], ["O", "1a", 0.2226, 0.6575, 0.3738], ["O", "1a", 0.2608, 0.9796, 0.1618], ["O", "1a", 0.3451, 0.69, 0.8645], ["O", "1a", 0.438, 0.3277, 0.6466], ["O", "1a", 0.5531, 0.9668, 0.3741], ["O", "1a", 0.6423, 0.3074, 0.1612], ["O", "1a", 0.7369, 0.9837, 0.8513], ["O", "1a", 0.7815, 0.6709, 0.6467], ["O", "1a", 0.8611, 0.3294, 0.3753], ["O", "1a", 0.9282, 0.6897, 0.1618]], "relaxed_in": "r²SCAN+U+rVV10 (U = 1.7 eV on Mn and 2.5 eV on Fe)", "starting_structure": "a calculated one from the Materials Project"}}, "values": {"exfoliation_energy_meV_per_Å2": 23.3, "exfoliation_energy_meV_per_atom": 27, "exfoliation_energy_from_a_better_stacking_meV_per_Å2": 23.8, "layer_band_gap_eV": 1.21, "layer_band_gap_hse06_eV": 2.53, "layer_ionisation_energy_eV": [7.52, 7.73], "layer_electron_affinity_eV": [6.31, 6.51], "layer_step_in_vacuum_level_eV": 0.21, "layer_magnetic_order": "ferrimagnetic", "layer_net_moment_μB_per_formula_unit": 11.0, "layer_thickness_between_outermost_nuclei_Å": 6.88, "layer_strain_when_freed_percent": 0.0, "layer_spacing_in_the_crystal_Å": 9.32, "shortest_contact_between_layers_Å": 2.91}, "ground_state": {"method": "r²SCAN+U+rVV10", "program": "dft", "energy_above_hull_meV_per_atom": 103, "magnetic_order": "ferrimagnetic", "kind_of_order_is_decided_in_this_method": false}, "notes_on_the_results": {"notes": ["By an estimate from runs of rigid layers, the crystal would gain 0.6 meV/Å² by sliding its layers to another stacking.", "Whether the layer's gap is direct is left open, since its cell is nearly 3 copies of a smaller one.", "In HSE06, by the DFT code, at the same positions and without spin–orbit coupling or a dipole correction, the layer's gap is 2.53 eV. The crystal's gap in HSE06 is 2.39 eV.", "Its electrons with a Hubbard U keep the orbitals that they fill in the crystal.", "The remaining notes are on the crystal's structure and ground state.", "Another structure of this formula, one from the Materials Project in space group P1 too but with its atoms arranged differently, lies 11 meV per atom below the crystal.", "The magnetic order is undecided, since the lowest states are too close to rank with confidence.", "The gap depends on the order: in r²SCAN+U+rVV10 and on the same k-points, another state, with opposed spins and no net moment, has a gap that is 0.07 eV wider."]}, "run_times": {"this_property": ["r²SCAN+U+rVV10 single point, 9 runs (19 atoms, spin-polarised): from 14 s (25 k-points, cell with vacuum) to 22 s (75 k-points) on 16 vCPUs (AMD EPYC), summing to 2.7 min.", "r²SCAN+U+rVV10 relaxation in a fixed cell, 4 runs (19 atoms, 25 k-points, spin-polarised, cell with vacuum): from 27 s (7 steps) to 31 s (6 steps) on 16 vCPUs (AMD EPYC), summing to 1.9 min.", "r²SCAN+U+rVV10 single point with band energies, 2 runs (19 atoms, 25 k-points, spin-polarised, cell with vacuum): 43 s (bands at 45 k-points) and 47 s (bands at 84 k-points) on 16 vCPUs.", "HSE06 single point with band energies, 2 runs (19 atoms, bands at 3 k-points, spin-polarised): 40 s (40 k-points) and 90 s (20 k-points, cell with vacuum) on 16 vCPUs (AMD EPYC).", "Together these used 2.2 vCPU-hours."]}}